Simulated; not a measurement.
{"formula": "Nb14WRh", "space_group": "Cmmm", "property": "optical response and colour of a metal", "method": {"name": "r²SCAN", "program": "dft", "known_error": "In our tests on 21 metals, its reflectance near 633 nm missed the measured one by 4 percentage points in the median, but by 19 to 28 in copper, TiN and AuAl₂, and in an earlier test by 38 in VN."}, "notes": ["The spectrum is that of independent particles, without local fields or spin–orbit coupling. The free electrons' damping isn't calculated, but taken as 0.1 eV. The transitions between bands are smeared by 0.1 eV, and their lifetimes, which would smooth peaks and dips, are left out.", "A reflectance is a flat surface's at normal incidence, and the colour is that of its mirror reflection in daylight. They and ε are means over polarisations. The film is free-standing and has that mean ε, and the sunlight is AM1.5G. The sphere is far smaller than the wavelength, and a value for a range is a mean over photon energy.", "The lowest plasmon is taken as the first energy at which ε₁ rises through zero with an ε₂ under 2, or under 5 if that zero is sharp. The strongest peak of energy loss can lie far higher. Over 8 eV ε₁ often grazes zero, so the plasmon can be many eV wide, and another zero could have counted. Its energy hasn't been tested against measurement."], "values": {"unscreened_plasma_energy_of_free_electrons_eV": 6.02, "least_unscreened_plasma_energy_over_polarisations_eV": 5.16, "polarisation_of_plasmon_and_onset": "along a", "lowest_plasmon_eV": 10.98, "interband_onset_eV": null, "reflectance_percent": {"450 nm": 57, "550 nm": 61, "633 nm": 63, "650 nm": 64}, "permittivity_at_633_nm": {"ε1": -7.6, "ε2": 25}, "interband_ε2": {"0.5 eV": 110, "0.75 eV": 51, "1 eV": 43, "1.25 eV": 35, "1.5 eV": 29, "2 eV": 25, "3 eV": 19, "5 eV": 19}, "plasmonic_quality_−ε1/ε2_at_633_nm": 0.3, "colour_CIELAB": {"L*": 83, "a*": 0, "b*": 4, "C*": 4}, "sunlight_absorbed_by_an_opaque_piece_percent": 30, "daylight_through_a_10_nm_film_percent": 18, "width_of_hyperbolic_range_eV": 0.0, "absorption_of_a_small_sphere_in_water_um2_per_um3": {"400 to 700 nm": 12, "700 to 1350 nm": 3.5}, "mean_interband_ε2_from_800_to_2500_nm": 47}, "structure": {"cell": {"a": 6.525, "b": 9.355, "c": 9.19}, "sites": [["Nb", "2a", 0, 0, 0], ["Nb", "2b", 0.5, 0, 0], ["Nb", "4e", 0.25, 0.25, 0], ["Nb", "4f", 0.25, 0.25, 0.5], ["Nb", "8n", 0, 0.2501, 0.2527], ["Nb", "8o", 0.2523, 0, 0.2575], ["W", "2c", 0.5, 0, 0.5], ["Rh", "2d", 0, 0, 0.5]], "relaxed_in": "r²SCAN", "starting_structure": "a calculated one from the Alexandria database"}, "ground_state": {"method": "r²SCAN", "program": "dft", "energy_above_hull_meV_per_atom": 13, "magnetic_order": "none"}, "notes_on_the_results": {"notes": ["The free electrons' plasma energy is 6.02 eV (7.0 along a, 5.8 along b and 5.2 along c). The plasmon is given for light polarised along a, where the crystal conducts best. That polarisation's ε₁ first rises through zero at 4.29 eV, but with an ε₂ of 16 that is too damped to count as a plasmon. The lowest zero that is sharp, or has little loss, is the plasmon at 10.98 eV.", "Up to 8 eV, the mean ε₂ of the transitions between bands has a local peak of 21 at 4.7 eV. For light polarised along a, the ε₂ of the transitions between bands is already over 1 at 0.3 eV, the lowest energy that is looked at, so no onset is given. A clear window, in which it stays under 1 just above the plasmon, is looked for only where the plasmon lies under 5 eV.", "At 633 nm, depending on the polarisation, it reflects 64% along a, 62% along b and 64% along c, a contrast of 2 points.", "The absorption of a small sphere of it in water has no strong, clear peak between 0.5 and 5 eV, but rises to 26 μm² per μm³ by 5 eV. The sphere's plasmon needs ε₁ near −3.5 and a small ε₂.", "From 3.83 eV to 4.29 eV, ε₁ is negative for one polarisation and positive for another. But to count as hyperbolic it has to be larger in size than ε₂ in both, and no such range is 0.05 eV wide. Within that stretch it comes nearest at 3.95 eV, where ε is −0.62 + 15i along a, 0.65 + 16i along b and −0.63 + 15i along c."]}, "run_times": {"this_property": ["r²SCAN single point with independent-particle optics (16 atoms, 240 k-points, 120-point k-mesh for the optics, 274 bands, k·p interpolation between the k-points): 85 s on 16 vCPUs (AMD EPYC)."]}}